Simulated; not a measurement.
{"formula": "YCu4Al8", "space_group": "I4/mmm", "property": "shifts of the vibrations at Γ with pressure", "method": {"name": "harmonic modes at Γ, from force constants by perturbation theory in r²SCAN, in cells with 2% less and more volume, with the shape and atoms relaxed", "program": "The DFT code, with our own scripts for the modes and their slopes", "known_error": "In our only test on a metal, Sb, the slope was nearly twice the measured one, while in 14 insulators without moments, half of 62 measured slopes, all under 10 cm⁻¹ per GPa, were met within 0.4."}, "notes": ["A Grüneisen parameter is −d ln ν/d ln V, and a slope is that times the frequency over the bulk modulus, both at zero pressure and 0 K.", "In our tests, two codes' Grüneisen parameters differed by up to 0.15 for lines above 170 cm⁻¹, and mostly by up to 0.4 for those from 90 to 150, and none under 90 was compared. For a line near 90 cm⁻¹ that pressure softens fast, they were −5.9 and −4.4.", "In our tests on 20 non-magnetic metals in r²SCAN, 1.5 times the k-points along each axis changed the highest line's Grüneisen parameter by 3% or less in 18, and by 10 and 14% in the other two.", "The k-points can move a metal's low modes far: in our tests a denser mesh raised one by half in one metal, and made a large imaginary one real in another."], "caution": "Some of these results are doubtful; see the notes after them.", "values": {"highest_mode_slope_cm-1_per_GPa": 6.0, "highest_mode_gruneisen_parameter": 1.74, "least_gruneisen_parameter_of_modes_from_50_cm-1": 1.3, "modes": [{"frequency_cm-1": 88, "symmetry": "B1u", "allowed_in": "neither Raman nor infrared", "gruneisen_parameter": 2.1, "slope_cm-1_per_GPa": 1.6, "kinetic_energy_and_motion": "Cu 100%"}, {"frequency_cm-1": 120, "symmetry": "A2u", "allowed_in": "infrared", "gruneisen_parameter": 1.8, "slope_cm-1_per_GPa": 1.9, "kinetic_energy_and_motion": "Cu 83%"}, {"frequency_cm-1": 141, "symmetry": "B2u", "allowed_in": "neither Raman nor infrared", "gruneisen_parameter": 2.0, "slope_cm-1_per_GPa": 2.5, "kinetic_energy_and_motion": "Cu 96%"}, {"frequency_cm-1": 141, "symmetry": "A1u", "allowed_in": "neither Raman nor infrared", "gruneisen_parameter": 2.2, "slope_cm-1_per_GPa": 2.8, "kinetic_energy_and_motion": "Cu 100%"}, {"frequency_cm-1": 144, "symmetry": "Eu", "allowed_in": "infrared", "gruneisen_parameter": 2.1, "slope_cm-1_per_GPa": 2.7, "kinetic_energy_and_motion": "Cu 96%"}, {"frequency_cm-1": 149, "symmetry": "Eu", "allowed_in": "infrared", "gruneisen_parameter": 1.8, "slope_cm-1_per_GPa": 2.4, "kinetic_energy_and_motion": "Y 59%, Cu 32%"}, {"frequency_cm-1": 154, "symmetry": "A2u", "allowed_in": "infrared", "gruneisen_parameter": 2.0, "slope_cm-1_per_GPa": 2.6, "kinetic_energy_and_motion": "Y 69%, Cu 22%"}, {"frequency_cm-1": 159, "symmetry": "B1u", "allowed_in": "neither Raman nor infrared", "gruneisen_parameter": 2.1, "slope_cm-1_per_GPa": 2.9, "kinetic_energy_and_motion": "Cu 100%"}, {"frequency_cm-1": 161, "symmetry": "Eg", "allowed_in": "Raman", "gruneisen_parameter": 1.7, "slope_cm-1_per_GPa": 2.4, "kinetic_energy_and_motion": "Al 100%"}, {"frequency_cm-1": 177, "symmetry": "B2u", "allowed_in": "neither Raman nor infrared", "gruneisen_parameter": 1.78, "slope_cm-1_per_GPa": 2.8, "kinetic_energy_and_motion": "Al 100%"}, {"frequency_cm-1": 178, "symmetry": "B1g", "allowed_in": "Raman", "gruneisen_parameter": 1.3, "slope_cm-1_per_GPa": 2.0, "kinetic_energy_and_motion": "Al 100%"}, {"frequency_cm-1": 192, "symmetry": "A2u", "allowed_in": "infrared", "gruneisen_parameter": 1.9, "slope_cm-1_per_GPa": 3.2, "kinetic_energy_and_motion": "Al 57%, Cu 43%"}, {"frequency_cm-1": 203, "symmetry": "Eu", "allowed_in": "infrared", "gruneisen_parameter": 1.97, "slope_cm-1_per_GPa": 3.5, "kinetic_energy_and_motion": "Al 73%, Cu 16%"}, {"frequency_cm-1": 216, "symmetry": "Eu", "allowed_in": "infrared", "gruneisen_parameter": 1.92, "slope_cm-1_per_GPa": 3.6, "kinetic_energy_and_motion": "Cu 80%, Al 17%"}, {"frequency_cm-1": 233, "symmetry": "A2g", "allowed_in": "neither Raman nor infrared", "gruneisen_parameter": 1.91, "slope_cm-1_per_GPa": 3.9, "kinetic_energy_and_motion": "Al 100%"}, {"frequency_cm-1": 252, "symmetry": "Eu", "allowed_in": "infrared", "gruneisen_parameter": 1.5, "slope_cm-1_per_GPa": 3.3, "kinetic_energy_and_motion": "Al 80%"}, {"frequency_cm-1": 252, "symmetry": "B2g", "allowed_in": "Raman", "gruneisen_parameter": 1.79, "slope_cm-1_per_GPa": 4.0, "kinetic_energy_and_motion": "Al 100%"}, {"frequency_cm-1": 295, "symmetry": "A2g", "allowed_in": "neither Raman nor infrared", "gruneisen_parameter": 1.71, "slope_cm-1_per_GPa": 4.4, "kinetic_energy_and_motion": "Al 100%"}, {"frequency_cm-1": 299, "symmetry": "Eu", "allowed_in": "infrared", "gruneisen_parameter": 1.8, "slope_cm-1_per_GPa": 4.8, "kinetic_energy_and_motion": "Al 91%"}, {"frequency_cm-1": 304, "symmetry": "A1g", "allowed_in": "Raman", "gruneisen_parameter": 1.62, "slope_cm-1_per_GPa": 4.3, "kinetic_energy_and_motion": "Al 100%"}, {"frequency_cm-1": 312, "symmetry": "Eg", "allowed_in": "Raman", "gruneisen_parameter": 1.56, "slope_cm-1_per_GPa": 4.3, "kinetic_energy_and_motion": "Al 100%"}, {"frequency_cm-1": 315, "symmetry": "A2u", "allowed_in": "infrared", "gruneisen_parameter": 1.71, "slope_cm-1_per_GPa": 4.7, "kinetic_energy_and_motion": "Al 90%"}, {"frequency_cm-1": 318, "symmetry": "B2u", "allowed_in": "neither Raman nor infrared", "gruneisen_parameter": 1.67, "slope_cm-1_per_GPa": 4.7, "kinetic_energy_and_motion": "Al 96%"}, {"frequency_cm-1": 344, "symmetry": "B1g", "allowed_in": "Raman", "gruneisen_parameter": 1.42, "slope_cm-1_per_GPa": 4.3, "kinetic_energy_and_motion": "Al 100%"}, {"frequency_cm-1": 355, "symmetry": "Eu", "allowed_in": "infrared", "gruneisen_parameter": 1.84, "slope_cm-1_per_GPa": 5.8, "kinetic_energy_and_motion": "Al 88%"}, {"frequency_cm-1": 356, "symmetry": "A1g", "allowed_in": "Raman", "gruneisen_parameter": 1.41, "slope_cm-1_per_GPa": 4.4, "kinetic_energy_and_motion": "Al 100%"}, {"frequency_cm-1": 388, "symmetry": "B2g", "allowed_in": "Raman", "gruneisen_parameter": 1.74, "slope_cm-1_per_GPa": 6.0, "kinetic_energy_and_motion": "Al 100%"}], "bulk_modulus_GPa": 114, "percent_change_of_axes_for_1_percent_of_volume": {"a": 0.33, "c": 0.34}}, "structure": {"cell": {"a": 8.743, "c": 5.094}, "sites": [["Y", "2a", 0, 0, 0], ["Cu", "8f", 0.25, 0.25, 0.25], ["Al", "8i", 0.3484, 0, 0], ["Al", "8j", 0.2806, 0.5, 0]], "relaxed_in": "r²SCAN", "starting_structure": "a calculated one from the Materials Project"}, "ground_state": {"method": "r²SCAN", "program": "dft", "energy_above_hull_meV_per_atom": 0, "magnetic_order": "none"}, "notes_on_the_results": {"notes": ["If it's really a metal, free electrons largely hide the infrared lines.", "A separate calculation of its harmonic spectrum, by frozen waves, found no imaginary mode at its own wavevectors."]}, "run_times": {"this_property": ["r²SCAN relaxation in a fixed cell, 5 runs (13 atoms, 500 k-points): from 10 s (1 step) to 17 s (3 steps) on 16 vCPUs, summing to 67 s.", "r²SCAN DFPT Γ-point phonons with their ground state, 3 runs (13 atoms, 500 k-points): 9.0 to 12 min each on 16 vCPUs (AMD EPYC), summing to 30 min.", "Together these used 8.4 vCPU-hours."]}}